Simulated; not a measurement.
{"formula": "NbPt", "space_group": "Pmma", "property": "phonon-limited electrical resistivity", "method": {"name": "An attempt at harmonic phonons and their coupling to each spin's electrons by linear response in PBEsol, without spin–orbit coupling", "program": "dft", "known_error": "It leaves out magnons and disorder of the spins, and in our tests it gave 0.24 to 0.79 times the measured resistivities of seven magnets that are ordered at 300 K, and Fe's current a polarisation of 21%, against 77% measured in a film (arXiv:2412.20531)."}, "notes": ["It's in PBEsol since we don't run r²SCAN's linear response on magnets.", "The remaining notes are on the crystal's structure and ground state.", "A real form can lie above another if it is made at high pressure or temperature. DFT can also misrank two forms, as r²SCAN puts rutile above anatase, and hcp Co above bcc."], "caution": "The crystal's structure or ground state is in some doubt; see the notes after the results.", "structure": {"cell": {"a": 4.655, "b": 2.785, "c": 5.028}, "sites": [["Nb", "2e", 0.25, 0, 0.1795], ["Pt", "2f", 0.25, 0.5, 0.6728]], "relaxed_in": "r²SCAN", "starting_structure": "a calculated one from the Materials Project"}, "values": {"resistivity_300K_microohm_cm": null}, "ground_state": {"method": "r²SCAN", "program": "dft", "energy_above_hull_meV_per_atom": 18, "magnetic_order": "antiferromagnetic"}, "notes_on_the_results": {"notes": ["No value is given. PBEsol loses its moments, so the response would be of another state than the ground state's. Either state may be the real one.", "The remaining notes are on the crystal's structure and ground state.", "The crystal lies 18 meV per atom above another structure of this formula, one built by analogy with a form of VPt, in space group P4/mmm.", "DFT often gives a metal weak moments that the real one lacks, so this one's may not be real."]}, "run_times": {"this_property": ["PBEsol single point, 3 runs (8 atoms): from 7 s (72 k-points, spin-polarised) to 25 s (672 k-points, spin-polarised) on 4 vCPUs (AMD EPYC), summing to 44 s.", "PBEsol relaxation (8 atoms, 300 k-points, 6 steps): 16 s on 4 vCPUs (AMD EPYC).", "Together these used 4.0 vCPU-minutes."]}}